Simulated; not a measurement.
{"formula": "Mg3WO6", "space_group": "P2_1/c", "property": "point defect", "of": {"defect": "O vacancy", "site": ["O", "4e", 0.2507, 0.6978, 0.4172]}, "method": {"name": "r²SCAN supercell at one k-point, searched from several starting structures in PBEsol, corrected for its size, and set against HSE06's band edges", "program": "VASP 6.6.1, with our DFT code for the band edges and the permittivity, and pydefect 0.10.1 for the correction", "known_error": "Seven anion vacancies' levels were 0.6 eV from measured ones on average; formation energies were 0.5 eV off for Schottky and Frenkel pairs, nearly all in halides, and a like calculation of neutral oxygen vacancies was 0.8 eV off."}, "notes": ["The band edges are HSE06's, by our DFT code, 4.6 eV apart. Aligned by the mean electrostatic potential, HSE06's valence-band top lies 0.74 eV below r²SCAN's, and its conduction-band bottom 0.37 eV above r²SCAN's, whose gap is 3.52 eV with the supercell's settings. These values leave out spin–orbit coupling, which narrows the ground state's gap by 0.07 eV. Unless it is said below, a deep level stays put while those edges move, so its depth changes by that edge's shift.", "The remaining notes are on the crystal's structure and ground state.", "In a wide-gap oxide of Ti, V, Nb, Ta, Mo or W, the gap in r²SCAN is typically 0 to 15% below the measured edge of absorption, by our tests."], "caution": "Some of these results are doubtful; see the notes after them.", "structure": {"cell": {"a": 5.095, "b": 5.3, "c": 9.093, "beta": 123.81}, "sites": [["Mg", "2a", 0, 0, 0], ["Mg", "4e", 0.2287, 0.0527, 0.7363], ["W", "2d", 0.5, 0, 0.5], ["O", "4e", 0.1316, 0.1764, 0.4456], ["O", "4e", 0.2507, 0.6978, 0.4172], ["O", "4e", 0.3925, 0.074, 0.2636]], "relaxed_in": "r²SCAN", "starting_structure": "a calculated one from the Materials Project"}, "values": {"stable_charges": null, "transition_levels": null, "formation_energy_with_fermi_level_at_valence_band_top_eV": null, "formation_energy_with_fermi_level_in_mid_gap_eV": null}, "ground_state": {"method": "r²SCAN", "program": "our DFT code", "energy_above_hull_meV_per_atom": 62, "magnetic_order": "none"}, "notes_on_the_results": {"notes": ["By its imaginary polar vibration the perfect crystal would distort at 0 K, and these numbers are for the undistorted form.", "Charges from +2 to 0 were calculated, in a supercell of 80 atoms whose images lie 10.2 Å apart. There, at one mean-value k-point, away from Γ, VASP relaxed eight defect structures with PBEsol, and then, with r²SCAN, the best at each charge that the defect held. A relaxation stops, often at its first step in the second functional, once it is predicted to gain under 4 meV more in the first or 8 meV in the second, and that gain is counted. One that runs out of steps may have up to 50 meV left. The size correction (after Kumagai and Oba) uses a static permittivity taken as 19 to over 200 by axis. In our DFT code's perturbation theory with r²SCAN a polar vibration is imaginary, at 64i cm⁻¹, so the crystal has no static permittivity of its own, and that vibration is taken as real and very soft. Of three sites it is on the one that is lowest at a charge of +2, by 0.18 and 0.28 eV in PBEsol. Its other charges were started only there, and on another site its levels may differ.", "The defect's levels aren't settled, since the perfect crystal itself gains by the distortion that the defect sets off.", "What follows is what came out all the same, and none of it is settled. Started from the distortion around one of the defect's states, the perfect supercell falls by 0.11 eV in PBEsol, and each state's energy may hold a gain of that kind. As the Fermi level rises through the gap, the defect's charge goes from +2 to +1, then 0. (+2/+1) lies 3.41 eV above the valence-band top and 1.23 eV below the conduction-band bottom: its electron traps itself on a single W (one with 5 O neighbours). That comes from the closed shell's own orbital, counted from the band edge, which avoids the self-interaction that spreads such a carrier. This level moves with that edge, so HSE06's shift is no part of its depth. (+1/0) isn't settled: it comes out 4.57 eV above the valence-band top and 0.07 eV below the conduction-band bottom, but would move towards the trapped electron's level by as much as that one is too deep. The crossing (+2/0) doesn't depend on that, and lies 3.99 eV above the valence-band top.", "At a charge of +2, its nearest W (at first 1.92 Å away) moves about 0.4 Å outwards, and its 2 nearest Mg (at first 2.08 Å away) move about 0.25 Å outwards. At a charge of 0, its nearest W (at first 1.92 Å away) moves about 0.15 Å outwards, and its 2 nearest Mg (at first 2.08 Å away) move by up to 0.1 Å outwards and 0.3 Å inwards. At a charge of +1 the defect has the trapped electron. 73% of its orbital is on one W, with 6% on one O nearby. The W's 5 bonds to O, of 1.79 to 1.90 Å, lengthen by between 0.00 and 0.07 Å.", "Formation energy, not settled: −0.78 eV with the Fermi level in mid-gap (−5.41 eV at the valence-band top and 2.56 eV at the conduction-band bottom), under the conditions of growth that favour the defect most, with a chemical potential, counted from the element at 0 K, of −3.33 eV for O, in equilibrium with elemental W, solid MgO from the Materials Project and solid MgWO₄ from the Materials Project. Under the conditions that favour it least, it costs 2.23 eV more. Where the energy is below zero, the defect would form until it had moved the Fermi level. These energies put the crystal 62 meV per atom above its competing phases of other formulas, so it is taken as level with them, which narrows the chemical potentials' range or fixes them.", "At a charge of +1 the defect can capture a hole from the valence-band top, which frees 3.41 eV. Its luminescence isn't settled, since its levels aren't, so these numbers are only for information. The atoms then move, by 2.0 amu^½ Å in mass-weighted distance, and give 1.08 eV to phonons, so the emission peaks at 2.33 eV. Of that relaxation, 0.43 eV is the correction for the cell's size, mostly for the ions' polarisation beyond it. The motion and its forces are only those within the cell. By the forces that set off that motion, the phonons' mean energy is 81 meV, and so the Huang–Rhys factor is 13. That makes the band 0.70 eV wide at half its height in the cold, and 0.73 eV at 300 K. The two states' parabolas cross 1.3 eV up, which is the classical barrier to capture without light. Any error in HSE06's gap passes into these energies.", "No run was made at a negative charge, since the search stops where PBEsol shows no level of the defect's own for more electrons, so such a state isn't ruled out.", "The remaining notes are on the crystal's structure and ground state.", "Another structure of this formula, one from Alexandria in space group R-3, lies 29 meV per atom below the crystal."]}, "run_times": {"this_property": ["Our DFT code, r²SCAN single point (20 atoms, 54 k-points): 6 s on 4 vCPUs (AMD EPYC 9R45).", "Our DFT code, HSE06 single point with band energies (20 atoms, 24 k-points, bands at 3 k-points): 44 s on 16 vCPUs (AMD EPYC).", "Our DFT code, r²SCAN single point with band energies (20 atoms, 96 k-points, bands at 4 k-points): 16 s on 4 vCPUs (AMD EPYC).", "Our DFT code, r²SCAN DFPT Γ-point phonons, permittivity and Born charges with their ground state (20 atoms, 54 k-points, further k-points of its own for the field's response): 45 s on 16 vCPUs (AMD EPYC).", "pydefect, finite-size charge corrections, 11 runs: 2 to 5 s each on 4 vCPUs (Intel Xeon), summing to 31 s.", "Its runs, timed or not, include those on the perfect crystal, and any on an element, but not those behind its hull of competing phases."]}}